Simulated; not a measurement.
{"formula": "YP3O9", "space_group": "Cc", "property": "Seebeck coefficient against doping and temperature", "of": {"carriers": "holes"}, "method": {"name": "Boltzmann equation at a constant relaxation time, on r²SCAN's bands with spin–orbit coupling", "program": "The DFT code and BoltzTraP2 26.3.1", "known_error": "In our only tests with gaps over 1 eV in r²SCAN, on three oxides and TiCoSb, whose gaps reach 2.2 eV, it fell short of all 14 measured coefficients, typically by a third."}, "notes": ["BoltzTraP2 interpolated the bands from 129 k-points that symmetry leaves distinct, and misses further points near the edges by about 2 meV.", "Each mass is that of one parabolic band with as many holes and the same conductivity or Seebeck coefficient.", "The values without an axis are for grains of all orientations side by side. In so low a symmetry the axes are the conductivity's principal ones, which are found anew at each doping and temperature.", "While one sign of carrier conducts, the coefficient depends on how the relaxation time changes with energy, and not on its length. The second set of values has scattering in proportion to the density of states, which in doped crystals missed measurements by more, nearly always falling short, and sometimes had the wrong sign.", "Doping only moves the Fermi level in the static crystal's bands, which is crude at 10²¹ per cm³. Phonon drag and polarons are left out, and whether the crystal can be so doped or so heated isn't calculated.", "The remaining notes are on the crystal's structure and ground state.", "A real form can lie above another if it is made at high pressure or temperature. DFT can also misrank two forms, as r²SCAN puts rutile above anatase, and hcp Co above bcc.", "The gap in r²SCAN is typically 20 to 30% too narrow, by our tests."], "caution": "Some of these results are doubtful; see the notes after them.", "structure": {"cell": {"a": 14.229, "b": 6.743, "c": 10.078, "beta": 127.59}, "sites": [["Y", "4a", 0, 0.2332, 0], ["P", "4a", 0.152, 0.4114, 0.8349], ["P", "4a", 0.2573, 0.0822, 0.7735], ["P", "4a", 0.3469, 0.3949, 0.6623], ["O", "4a", 0.068, 0.3181, 0.8579], ["O", "4a", 0.1026, 0.4898, 0.1725], ["O", "4a", 0.1363, 0.013, 0.6322], ["O", "4a", 0.2288, 0.4285, 0.4777], ["O", "4a", 0.2505, 0.2529, 0.8774], ["O", "4a", 0.3175, 0.1855, 0.7002], ["O", "4a", 0.3438, 0.0665, 0.3966], ["O", "4a", 0.3603, 0.4527, 0.2798], ["O", "4a", 0.4487, 0.3689, 0.6582]], "relaxed_in": "r²SCAN", "starting_structure": "a calculated one from the Materials Project"}, "values": {"net_doping_per_cm3": [1e+18, 1e+19, 1e+20, 1e+21], "seebeck_coefficient_microvolt_per_K": {"300 K": [740, 542, 344, 147], "600 K": [784, 586, 387, 186], "900 K": [808, 610, 411, 210]}, "seebeck_coefficient_with_scattering_by_density_of_states_microvolt_per_K": {"300 K": [701, 503, 307, 132], "600 K": [774, 576, 377, 181], "900 K": [802, 603, 405, 205]}, "seebeck_coefficient_by_axis_microvolt_per_K": {"best conducting": {"300 K": [748, 550, 352, 157], "600 K": [792, 594, 395, 194], "900 K": [811, 613, 414, 212]}, "second": {"300 K": [732, 534, 336, 137], "600 K": [774, 576, 377, 175], "900 K": [803, 605, 406, 206]}, "third": {"300 K": [731, 532, 334, 133], "600 K": [772, 573, 374, 172], "900 K": [805, 607, 408, 209]}}, "conductivity_over_relaxation_time_1e18_per_ohm_m_s": {"300 K": [0.0037, 0.037, 0.36, 3.1], "600 K": [0.0023, 0.023, 0.23, 2.1], "900 K": [0.0016, 0.016, 0.16, 1.5]}, "conductivity_over_relaxation_time_by_axis_1e18_per_ohm_m_s": {"best conducting": {"300 K": [0.0059, 0.059, 0.58, 5.1], "600 K": [0.004, 0.04, 0.39, 3.6], "900 K": [0.0029, 0.029, 0.28, 2.6]}, "second": {"300 K": [0.0037, 0.037, 0.37, 3.1], "600 K": [0.0022, 0.022, 0.21, 1.9], "900 K": [0.0015, 0.015, 0.15, 1.3]}, "third": {"300 K": [0.0014, 0.014, 0.13, 1.1], "600 K": [0.00077, 0.0077, 0.076, 0.67], "900 K": [0.00052, 0.0052, 0.052, 0.47]}}, "fermi_level_below_the_valence_band_top_eV": {"300 K": [-0.17, -0.11, -0.05, 0.02], "600 K": [-0.39, -0.27, -0.15, -0.02], "900 K": [-0.63, -0.45, -0.27, -0.08]}, "conductivity_mass_in_electron_masses": {"300 K": [7.7, 7.7, 7.8, 9.1], "600 K": [12, 12, 12, 14], "900 K": [17, 17, 18, 19]}, "seebeck_mass_in_electron_masses": {"300 K": [6.8, 6.8, 6.7, 5.9], "600 K": [4.8, 4.8, 4.7, 4.2], "900 K": [3.8, 3.8, 3.8, 3.5]}, "highest_power_factor_over_relaxation_time_1e10_W_per_m_K2_s": {"300 K": 7.2, "600 K": 7.1, "900 K": 6.5}, "doping_at_that_power_factor_per_cm3": {"300 K": 6e+20, "600 K": 9e+20, "900 K": 1e+21}, "seebeck_coefficient_at_that_power_factor_microvolt_per_K": {"300 K": 193, "600 K": 196, "900 K": 210}, "gap_of_these_bands_eV": 6.48}, "ground_state": {"method": "r²SCAN", "program": "dft", "energy_above_hull_meV_per_atom": 12, "magnetic_order": "none"}, "notes_on_the_results": {"notes": ["The holes are so heavy that they may hop rather than move in bands, which the calculation assumes.", "The bands have a gap of 6.48 eV, against a gap of 6.49 eV without spin–orbit coupling.", "Within 0.3 eV of their top, the valence bands have maxima at a point near k = (0.47, 0, −0.67) (2 valleys), at the zone-boundary point k = (0, 0, 0.5) (one valley, in one spin–orbit branch, 0.07 eV lower), at the zone-boundary point k = (0.5, 0.5, 0) (one valley, 0.25 eV lower) and at the zone-boundary point k = (0, 0, 0.5) (one valley, 0.28 eV lower). Here k is in the reciprocal axes of the conventional cell. Valleys with a barrier of under 15 meV between them count as one. Where the coupling parts the spins, a valley that is named for a point may lie beside it.", "The highest power factor is sought among the dopings of 10¹⁷ to 10²¹ per cm³ that give the coefficient the carriers' own sign, and leave the Fermi level within 0.5 eV of the gap. At 900 K it is still rising at one of those limits.", "The remaining notes are on the crystal's structure and ground state.", "The crystal lies 12 meV per atom above another structure of this formula, a measured one (COD 1533452) in space group P2_1/m."]}, "run_times": {"this_property": ["r²SCAN+SOC single point with band energies, 3 runs (26 atoms, 30 k-points): from 67 s (bands at 35 k-points) to 1.9 min (bands at 92 k-points) on 16 vCPUs (AMD EPYC), summing to 4.2 min.", "BoltzTraP2, band interpolation and Boltzmann transport (26 atoms, 42 bands, 129 irreducible k-points): 8 s on 4 vCPUs (Intel Xeon).", "BoltzTraP2, band interpolation and search for valleys (26 atoms, 42 bands, 129 irreducible k-points): 3 s on 4 vCPUs (Intel Xeon).", "Together these used 68 vCPU-minutes."]}}